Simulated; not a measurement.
{"formula": "TlMnAlF6", "space_group": "Imma", "property": "orbital make-up of the electronic states", "method": {"name": "r²SCAN+U (U = 1.7 eV on Mn), with Löwdin's projections of the states", "program": "our DFT code", "known_error": "In our tests on eleven compounds of Cr to Ni, VASP's U, which acts on other orbitals than our DFT code's, gave the d states 1 to 9 points more of the valence edge, in one made the lowest empty state another band's, and moved the d states' centre up by up to 0.4 eV and the anion's p down by up to 0.6 in the five where those were compared, while another choice of orbitals often changes a share by 10 to 60% of itself."}, "notes": ["Our DFT code projects the states on free atoms' orbitals, made orthogonal by Löwdin's method, and our own script averages over energy, so counts and shares are approximate.", "A shell's centre is the mean energy of the middle 80% of its filled states, over all its element's atoms, and its marks are the means around their 10% and 90% points. Its count includes its share of the bonds, so a formally empty shell has one too.", "What a shell has below the lowest energy that is counted, as in the 2s bands of N, O and F, is left out, so its count can be short.", "Energies are from the valence-band top, and states are counted down to −12 eV, or −17 for Tl 6s. A shell may have gaps between its marks, so its centre is a mean and needn't be a level. Weight in a distant band can pull a mark far out, and the centre too.", "The U lowers the filled states of the shell that it acts on and raises the empty ones, so these figures depend on its size.", "The shares of the highest filled and the lowest empty state are means over any states that are degenerate with them. Those within 0.3 eV can differ, since a flatter band nearby can outweigh that state.", "The rest of the states lies in shells that aren't named, such as most elements' outer s, or in no orbital, as between the atoms. Most metals' empty p shells aren't projected on, so their neighbours' counts and shares take in part of that weight.", "These states are calculated without spin–orbit coupling, which would split Tl 6p.", "The remaining notes are on the crystal's structure and ground state.", "In our tests on five chlorides and bromides, the gap in r²SCAN with a U was up to 1.5 eV too narrow. We have tested no fluoride, whose gap may be several eV too narrow.", "With spin–orbit coupling a gap in r²SCAN+U is usually too narrow, so it needn't be nearer the real one than the gap without.", "r²SCAN+U can choose the wrong magnetic order, or give one to a crystal that really has none."], "structure": {"cell": {"a": 7.143, "b": 7.284, "c": 10.087}, "sites": [["Tl", "4e", 0, 0.25, 0.6283], ["Mn", "4a", 0, 0, 0], ["Al", "4c", 0.25, 0.25, 0.25], ["F", "4e", 0, 0.25, 0.2773], ["F", "4e", 0, 0.25, 0.8984], ["F", "16j", 0.2264, 0.0754, 0.1258]], "relaxed_in": "r²SCAN+U (U = 1.7 eV on Mn)", "starting_structure": "a guess, made by putting other elements into another crystal's structure, and relaxing or resizing it with learned potentials"}, "values": {"filled_shells": {"Tl 6s": {"electrons_per_atom": 1.9, "centre_eV": -3.66, "lower_mark_eV": -5.7, "upper_mark_eV": -2.6}, "Tl 6p": {"electrons_per_atom": 0.3, "centre_eV": -4.6, "lower_mark_eV": -5.9, "upper_mark_eV": -2.7}, "Mn 3d": {"electrons_per_atom": 5.1, "centre_eV": -1.64, "lower_mark_eV": -5.0, "upper_mark_eV": -0.1}, "Al 3p": {"electrons_per_atom": 0.5, "centre_eV": -6.12, "lower_mark_eV": -7.7, "upper_mark_eV": -4.4}, "F 2p": {"electrons_per_atom": 5.7, "centre_eV": -4.59, "lower_mark_eV": -6.5, "upper_mark_eV": -3.1}}, "shares_within_0.3_eV_of_the_valence_band_top_percent": {"Mn 3d": 70, "F 2p": 26, "Tl 6p": 1, "the rest": 2}, "shares_within_0.3_eV_of_the_conduction_band_bottom_percent": {"Tl 6p": 82, "F 2p": 5, "Al 3p": 1, "Mn 3d": 1, "Tl 6s": 1, "the rest": 11}, "shares_of_the_highest_filled_state_percent": {"Mn 3d": 69, "F 2p": 27, "the rest": 2}, "shares_of_the_lowest_empty_state_percent": {"Tl 6p": 81, "F 2p": 4, "Al 3p": 2, "Mn 3d": 1, "the rest": 12}}, "ground_state": {"method": "r²SCAN+U", "program": "our DFT code", "energy_above_hull_meV_per_atom": 0, "magnetic_order": "antiferromagnetic"}, "run_times": {"this_property": ["Our DFT code, r²SCAN+U single point with density of states (18 atoms, 5×5×5 k-mesh, 10×10×10 k-mesh for the density of states, spin-polarised): 2.4 min on 16 vCPUs (Intel Xeon)."]}}